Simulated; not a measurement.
{"formula": "NaBH4", "space_group": "P4_2/nmc", "property": "electric field gradients and quadrupole couplings", "method": {"name": "r²SCAN", "program": "dft", "known_error": "In our tests on 74 crystals, 83 quadrupole couplings of various elements lay typically 10% from the measured ones, and within 25% four times in five, though small ones can be far off."}, "notes": ["The gradients are for atoms at rest. Vzz is the tensor's principal value of largest size. A coupling is the size of eQVzz/h, for the isotope's tabulated quadrupole moment Q (Stone, IAEA, INDC(NDS)-0833, 2021).", "Our tests had no ²H.", "The remaining notes are on the crystal's structure and ground state.", "The gap in r²SCAN is typically 20 to 30% too narrow, by our tests."], "caution": "The crystal's structure or ground state is in some doubt; see the notes after the results.", "structure": {"origin_choice": 2, "cell": {"a": 4.294, "c": 5.803}, "sites": [["Na", "2a", 0.75, 0.25, 0.75], ["B", "2b", 0.75, 0.25, 0.25], ["H", "8g", 0.25, 0.5175, 0.6295]], "relaxed_in": "r²SCAN", "starting_structure": "a calculated one from the Materials Project"}, "values": {"sites": {"Na": {"Vzz_1e21_V_per_m2": -0.41, "asymmetry": 0.0, "isotope": "23Na", "quadrupole_coupling_size_MHz": 1.02, "highest_NQR_line_MHz": 0.512}, "B": {"Vzz_1e21_V_per_m2": 0.006, "asymmetry": 0.0, "Vzz_axis": "along c", "isotope": "11B", "quadrupole_coupling_size_MHz": 0.0056, "highest_NQR_line_MHz": 0.0028}, "H": {"Vzz_1e21_V_per_m2": 1.8, "asymmetry": 0.01, "isotope": "2H", "quadrupole_coupling_size_MHz": 0.124, "highest_NQR_line_MHz": 0.094}}}, "ground_state": {"method": "r²SCAN", "program": "dft", "energy_above_hull_meV_per_atom": 0, "magnetic_order": "none"}, "notes_on_the_results": {"notes": ["By Löwdin's projections, B's p orbital along the axis of Vzz holds 0.97 electrons, and the two across it 0.97 each on average. These counts move charge from anions to cations, so they compare only between sites with like neighbours, and to about 0.03 electron. In our tests an imbalance of under 0.2 electron followed the gradient poorly.", "The remaining notes are on the crystal's structure and ground state.", "The crystal's relaxation began in space group P-42_1c with 12 atoms in the primitive cell, and ended within 0.03 Å of the higher symmetry of space group P4_2/nmc."]}, "run_times": {"this_property": ["r²SCAN single point with electric field gradients (12 atoms, 360 k-points): 6 s on 4 vCPUs (AMD EPYC).", "r²SCAN single point (12 atoms, 360 k-points): 8 s on 4 vCPUs (AMD EPYC).", "Together these used 56 vCPU-seconds."]}}